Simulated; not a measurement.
{"formula": "Li4TiSnO6", "space_group": "C2", "property": "refractive index and optical absorption", "method": {"name": "r²SCAN by independent particles, moved to HSE06's gap, without excitons, local fields, phonons or spin–orbit coupling", "program": "dft", "known_error": "In our tests on 54 crystals with direct gaps over 1.2 eV, it missed the refractive index measured below the gap by 3% on average, while Abbe numbers were about a quarter too high, and absorption near the edge was often only half the measured."}, "notes": ["The onsets share the error of HSE06's gap. In our tests on 35 oxides of early transition metals to which it gave over 4 eV, HSE06's gap was always wider than the measured one, mostly an edge of absorption, by 1.0 eV on average.", "Coordinates of k are in the reciprocal axes of the conventional cell.", "The remaining notes are on the crystal's structure and ground state.", "In a wide-gap oxide of Ti, V, Nb, Ta, Mo or W, the gap in r²SCAN is typically 0 to 15% below the measured edge of absorption, by our tests."], "structure": {"cell": {"a": 5.188, "b": 8.97, "c": 5.151, "beta": 109.72}, "sites": [["Li", "2a", 0, 0, 0], ["Li", "2a", 0, 0.3155, 0], ["Li", "2a", 0, 0.6757, 0], ["Li", "2b", 0, 0.1617, 0.5], ["Ti", "2b", 0, 0.8303, 0.5], ["Sn", "2b", 0, 0.495, 0.5], ["O", "4c", 0.2232, 0.6666, 0.7356], ["O", "4c", 0.2373, 0.8345, 0.2703], ["O", "4c", 0.2441, 0.9802, 0.7309]], "relaxed_in": "r²SCAN", "starting_structure": "a calculated one from the Open Quantum Materials Database"}, "values": {"refractive_index_at_long_wavelengths": 1.94, "electronic_permittivity": 3.74, "refractive_index_at_589_nm": 1.98, "refractive_index_at_589_nm_by_polarisation": {"perpendicular to the ab plane": 1.92, "along b": 2.0, "along a": 2.01}, "birefringence_at_long_wavelengths": 0.078, "birefringence_at_589_nm": 0.086, "abbe_number": 32, "onset_of_direct_absorption_at_1_per_μm_eV": 5.11, "onset_above_band_gap_eV": 0.16, "onset_of_direct_absorption_at_10_per_μm_eV": 5.17, "direct_absorption_at_589_nm_per_μm": 0, "efficiency_of_an_ideal_solar_cell_0.5_μm_thick_by_direct_absorption_percent": 0.0}, "ground_state": {"method": "r²SCAN", "program": "dft", "energy_above_hull_meV_per_atom": 31, "magnetic_order": "none"}, "notes_on_the_results": {"notes": ["Every transition is moved up by 1.24 eV, which makes the least direct gap 5.11 eV, as in HSE06. The band gap in HSE06 is 4.95 eV, and without phonons nothing is absorbed between the two.", "The transition across r²SCAN's least direct gap, at a point near k = (0, 0, 0.29), is weak: its Kane energy 2|p|²/m is 0.37 eV, as a mean over polarisations. The first transition at that point whose mean Kane energy is 1 eV or more lies 0.56 eV higher. But absorption is strong just above that gap, so the transition across the least direct gap doesn't describe the edge.", "The polarisations' onsets lie close together: their spread, from where one reaches 1 per μm to where all do, is 0.03 eV.", "Up to 12 eV, the mean ε₂, smoothed by 0.1 eV, has peaks of 4.2 at 5.7 eV and 6.8 at 8.4 eV."]}, "run_times": {"this_property": ["HSE06 single point with band energies (12 atoms, 60 k-points, bands at 9 k-points): 13 s on 16 vCPUs (Intel Xeon).", "r²SCAN single point with independent-particle optics (12 atoms, 160 k-points, 80-point k-mesh for the optics, 71 bands, k·p interpolation between the k-points): 40 s on 4 vCPUs (Intel Xeon).", "r²SCAN single point with independent-particle optics (12 atoms, 160 k-points, 1 k-point for the optics, 24 empty bands): 29 s on 4 vCPUs (Intel Xeon).", "Together these used 8.1 vCPU-minutes."]}}